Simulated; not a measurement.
{"formula": "Cs4La3USe8", "space_group": "R-3m", "property": "magnetic ordering temperature, exchange couplings and magnons", "method": {"name": "r²SCAN linear response, with a classical Monte Carlo", "program": "The DFT code and UppASD 6.0.2", "known_error": "Our tests had too few crystals with such spins to give its error."}, "notes": ["These values belong to the calculated collinear order, which may well not be the real one, and another order would have others.", "The spins are turned slightly, with all the electrons free to relax, and the energy is mapped on E = −Σ J e·e over pairs of unit vectors, so a positive J favours parallel spins.", "The response is on a k-mesh of 24 points, with 332 empty bands and a smearing of 0.05 eV.", "The Curie–Weiss temperature is much rougher than an ordering temperature, and can have the wrong sign where couplings compete.", "With the same couplings, quantum spins S would have mean-field and Curie–Weiss temperatures (S + 1)/S times as large as these classical ones.", "The remaining notes are on the crystal's structure and ground state.", "A partly filled 5f shell has several states in r²SCAN, and a calculation can end in one that is up to 0.1 eV per atom above the lowest, with another gap and another ranking of the magnetic orders.", "The ground state's moments on uranium are the spins alone, without the orbital moments that spin–orbit coupling brings. The real moments on uranium, and their order, may be quite different, or they may vanish.", "r²SCAN puts the filled 5f levels of uranium too high and the empty ones too low, so the real gap may be much wider than r²SCAN's.", "The ground state's band edges weren't searched for again with spin–orbit coupling, so its gap with that may be too wide. The ground state's two gaps alone don't show whether spin–orbit coupling has inverted the bands.", "With spin–orbit coupling a gap in r²SCAN+rVV10 is usually too narrow, unless the bands are inverted, so it needn't be nearer the real one than the gap without.", "r²SCAN+rVV10 can choose the wrong magnetic order, or give one to a crystal that really has none."], "caution": "Some of these results are doubtful; see the notes after them.", "structure": {"cell": {"a": 8.864, "c": 24.965}, "sites": [["Cs", "3a", 0, 0, 0], ["Cs", "9e", 0.5, 0, 0], ["La", "9d", 0.5, 0, 0.5], ["U", "3b", 0, 0, 0.5], ["Se", "6c", 0, 0, 0.2313], ["Se", "18h", 0.1645, 0.8355, 0.5641]], "relaxed_in": "r²SCAN+rVV10", "starting_structure": "a calculated one from the Alexandria database"}, "values": {"neel_temperature_K": null}, "ground_state": {"method": "r²SCAN+rVV10", "program": "dft", "energy_above_hull_meV_per_atom": 1, "magnetic_order": "antiferromagnetic", "kind_of_order_is_decided_in_this_method": false}, "notes_on_the_results": {"notes": ["Because of the f moments of U, none of the figures below is given as a value.", "In this calculation it is an insulator, with a gap of 0.41 eV. That is judged on a k-mesh, between whose points so narrow a gap may close. Its spins are U 3.00 μB, with what they induce around them. Spin–orbit coupling is left out, and the functional describes the f moments of U badly, so what follows may be far from the truth.", "The chief couplings in meV, each with the first atom's number of such neighbours and how their spins lie: U–U +0.17 (6 at 8.86 Å, 67% opposed), +0.02 (6 at 9.77 Å, 67% opposed).", "All of one atom's couplings add up to: U −0.32 meV. In such a sum each counts as positive where it favours this order. The model fades them out between 7 and 14 Å, and each sum is of the faded ones, though the chief couplings are given whole. Pairs that the crystal's symmetry relates have different couplings in this order, which no Heisenberg model on a rigid lattice would give. The couplings are therefore averaged, and then add up to: U −0.31 meV. In the model, parallel spins lie 0.62 meV per spin below this order, with the structure held.", "Cooled in UppASD, the model ends in another collinear order, 0.62 meV per spin below this order. In that state the U–U pairs at 8.86 Å that are opposed in this order have a mean cosine of +1.00, and the U–U pairs at 9.77 Å that are opposed in this order have a mean cosine of +1.00. That is for the averaged couplings. With those that were calculated, a small turn lowers this order's energy markedly, so a canted state or another order may lie lower.", "In a classical Monte Carlo (UppASD) the cooled state orders at 2.4 K, against 3.6 K in mean field. That state isn't the collinear order that was calculated. Couplings from small turns may not hold so far from the calculated order, so they suggest only that turning some spins would lower it. The order's stiffness depends on distant couplings, which fade out of the model between 7 and 14 Å, so the Monte Carlo's figure is rough. The Curie–Weiss temperature is +3.6 K for these classical spins.", "In our tests this response put near neighbours' couplings up to about 4 meV too far in favour of the order that it started from. With couplings as weak as these, that can decide whether the order is stable, and raise its temperature and its magnons' energies and speeds.", "The remaining notes are on the crystal's structure and ground state.", "The magnetic order is undecided, since the orders that were compared may have ended in different structures or states."]}, "run_times": {"this_property": ["r²SCAN single point (32 atoms, 18 k-points, spin-polarised, light settings): 36 s on 16 vCPUs (AMD EPYC).", "r²SCAN single point with exchange couplings (32 atoms, 24 k-points, spin-polarised): 14 min on 32 vCPUs (Intel Xeon).", "UppASD, classical Heisenberg Monte Carlo temperature scan with the model's ground state (2 spins and 18 couplings per cell, supercells of some thousands of spins): 18 s on 16 vCPUs (Intel Xeon).", "Together these used 7.7 vCPU-hours."]}}